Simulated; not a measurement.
{"series": "Core levels of the products of the adsorption of the halogens on bare monoclinic ZrO₂(-111)", "what_changes": "the halogen", "about": "These values are gathered from the members' own records, and the series may have further members that aren't given here. A pair of members is compared in the methods that have both. The methods disagree on it if two put it in opposite orders, each by more than any stated margin, and it's otherwise too close to tell if one is within that margin. Signs are counted likewise. A percentage is null where the mean size is within the margin. Agreement between methods doesn't show that they're right.", "quantities": [{"quantity": "shift of the named atom's line from the free molecule's, in eV", "methods_and_checks": ["Plane-wave PAW DFT in VASP 6.6.1, as the difference of total energies with and without a core hole, corrected on a surface for the hole's periodic images. Each functional takes the same structure, which r²SCAN+rVV10 in our DFT code relaxed, mostly from a learned potential's proposal. Each element's binding energies are tied to one measured line, so the functionals' agreement on their size shows little, and it's their changes between members that test them. The runs have a frozen core, and on our test molecules r²SCAN's 2p shifts of Al, Si, P and S were on average 6 to 7% larger than all-electron PySCF's, by up to 0.6 eV, and some metals' were off by as large a share or more. A small shift whose initial- and final-state parts nearly cancel can be off by a larger one. A member with unlike atoms of an element gives the sort that its note names. Unless the quantity names an element, that atom can be of another element from one member to the next, as the one that binds comes first. Outside metals each face has its own zero, its vacuum level, so a change of binding energy between faces includes that of their potentials, and spectra wouldn't show it as it stands. Members can differ in their site and coverage, and their own records have the known errors."], "members": [{"member": "F2", "note": "1s of F, bonded to 3 Zr of the surface; counted from free F2's F bonded to F; its sort is unchecked against measurements", "r²SCAN": -6.4, "HSE06": -6.41, "PBEsol": -6.54}, {"member": "Cl2", "note": "2p3/2 of Cl, bonded to 2 Zr of the surface; counted from free Cl2's Cl bonded to Cl; its sort is unchecked against measurements", "r²SCAN": -4.69, "HSE06": -4.64, "PBEsol": -4.6}, {"member": "Br2", "note": "3d5/2 of Br, bonded to O and Zr of the surface; counted from free Br2's Br bonded to Br; its own record has a doubt; its sort is unchecked against measurements. Its energy was slow to settle, probably as electrons drifted into a level that the hole pulls down, so every functional's value may include some or all of that transfer.", "r²SCAN": -1.74, "HSE06": -1.44, "PBEsol": -1.8}], "agreement": {"margin": 0.1, "all methods": {"on_each_member's_sign": {"agree": 3, "disagree": 0}, "on_each_pair's_order": {"agree": 3, "disagree": 0}}, "HSE06 against r²SCAN": {"on_each_member's_sign": {"agree": 3, "disagree": 0}, "on_each_pair's_order": {"agree": 3, "disagree": 0}, "mean_difference": 0.113, "mean_absolute_difference_as_percent_of_the_mean_size": 2.8, "mean_absolute_difference_in_changes_between_members_as_percent_of_their_mean_size": 6.7}, "PBEsol against r²SCAN": {"on_each_member's_sign": {"agree": 3, "disagree": 0}, "on_each_pair's_order": {"agree": 3, "disagree": 0}, "mean_difference": -0.0367, "mean_absolute_difference_as_percent_of_the_mean_size": 2.3, "mean_absolute_difference_in_changes_between_members_as_percent_of_their_mean_size": 4.9}}}, {"quantity": "shift from the substrate's own line, of a surface atom that the species has changed, in eV", "methods_and_checks": ["Plane-wave PAW DFT in VASP 6.6.1, as the difference of total energies with and without a core hole, corrected on a surface for the hole's periodic images. Each functional takes the same structure, which r²SCAN+rVV10 in our DFT code relaxed, mostly from a learned potential's proposal. Each element's binding energies are tied to one measured line, so the functionals' agreement on their size shows little, and it's their changes between members that test them. The runs have a frozen core, and on our test molecules r²SCAN's 2p shifts of Al, Si, P and S were on average 6 to 7% larger than all-electron PySCF's, by up to 0.6 eV, and some metals' were off by as large a share or more. A small shift whose initial- and final-state parts nearly cancel can be off by a larger one. A member with unlike atoms of an element gives the sort that its note names. Unless the quantity names an element, that atom can be of another element from one member to the next, as the one that binds comes first. Outside metals each face has its own zero, its vacuum level, so a change of binding energy between faces includes that of their potentials, and spectra wouldn't show it as it stands. Members can differ in their site and coverage, and their own records have the known errors."], "members": [{"member": "F2", "note": "3d5/2 of surface Zr bonded to 5 O, and to 2 F of the species; its sort is unchecked against measurements", "r²SCAN": 0.55, "HSE06": 0.59, "PBEsol": 0.53}, {"member": "Cl2", "note": "3d5/2 of surface Zr bonded to 6 O, and to Cl of the species; its sort is unchecked against measurements", "r²SCAN": 0.08, "HSE06": 0.08, "PBEsol": 0.07}, {"member": "Br2", "note": "3d5/2 of surface Zr bonded to 6 O, and to 2 Br of the species; its sort is unchecked against measurements", "r²SCAN": 0.03, "HSE06": 0.03, "PBEsol": 0.01}], "agreement": {"margin": 0.1, "all methods": {"on_each_member's_sign": {"agree": 1, "disagree": 0, "too_close_to_tell": 2}, "on_each_pair's_order": {"agree": 2, "disagree": 0, "too_close_to_tell": 1}}, "HSE06 against r²SCAN": {"on_each_member's_sign": {"agree": 1, "disagree": 0, "too_close_to_tell": 2}, "on_each_pair's_order": {"agree": 2, "disagree": 0, "too_close_to_tell": 1}, "mean_difference": 0.0133, "mean_absolute_difference_as_percent_of_the_mean_size": 6.1, "mean_absolute_difference_in_changes_between_members_as_percent_of_their_mean_size": 7.7}, "PBEsol against r²SCAN": {"on_each_member's_sign": {"agree": 1, "disagree": 0, "too_close_to_tell": 2}, "on_each_pair's_order": {"agree": 2, "disagree": 0, "too_close_to_tell": 1}, "mean_difference": -0.0167, "mean_absolute_difference_as_percent_of_the_mean_size": 7.6, "mean_absolute_difference_in_changes_between_members_as_percent_of_their_mean_size": 1.9}}}]}